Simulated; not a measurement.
{"formula": "PtO2", "space_group": "P-3m1", "property": "orbital make-up of the electronic states", "method": {"name": "r²SCAN+rVV10, with Löwdin's projections of the states", "program": "our DFT code", "known_error": "In our tests on 61 crystals, our DFT code and VASP agreed within 0.05 eV on a centre and 1 point on a share nine times in ten, but another choice of orbitals often changes a share by 10 to 60% of itself, and typically moves a centre by 0.1 eV, or by 0.3 for an early metal's d and 0.7 for a metal's p."}, "notes": ["Our DFT code projects the states on free atoms' orbitals, made orthogonal by Löwdin's method, and our own script averages over energy, so counts and shares are approximate.", "A shell's centre is the mean energy of the middle 80% of its filled states, over all its element's atoms, and its marks are the means around their 10% and 90% points. Its count includes its share of the bonds, so a formally empty shell has one too.", "What a shell has below the lowest energy that is counted, as in the 2s bands of N, O and F, is left out, so its count can be short.", "Energies are from the valence-band top, and states are counted down to −12 eV. A shell may have gaps between its marks, so its centre is a mean and needn't be a level. Weight in a distant band can pull a mark far out, and the centre too.", "The shares of the highest filled and the lowest empty state are means over any states that are degenerate with them. Those within 0.3 eV can differ, since a flatter band nearby can outweigh that state.", "The rest of the states lies in shells that aren't named, such as most elements' outer s, or in no orbital, as between the atoms. Most metals' empty p shells aren't projected on, so their neighbours' counts and shares take in part of that weight.", "These states are calculated without spin–orbit coupling, which would split Pt 5d.", "The remaining notes are on the crystal's structure and ground state.", "A real form can lie above another if it is made at high pressure or temperature. DFT can also misrank two forms, as r²SCAN puts rutile above anatase, and hcp Co above bcc.", "In our tests on compounds of Rh, Ir, Pd, Pt or Au with oxygen or a halogen, the gap in r²SCAN+rVV10 was typically 30 to 50% narrower than HSE06's, which may itself be too wide."], "structure": {"cell": {"a": 3.122, "c": 4.024}, "sites": [["Pt", "1a", 0, 0, 0], ["O", "2d", "1/3", "2/3", 0.2308]], "relaxed_in": "r²SCAN+rVV10", "starting_structure": "a calculated one from the Materials Project"}, "values": {"filled_shells": {"Pt 5d": {"electrons_per_atom": 7.7, "centre_eV": -3.77, "lower_mark_eV": -7.4, "upper_mark_eV": -0.9}, "O 2p": {"electrons_per_atom": 4.8, "centre_eV": -4.32, "lower_mark_eV": -7.4, "upper_mark_eV": -1.1}}, "shares_within_0.3_eV_of_the_valence_band_top_percent": {"Pt 5d": 46, "O 2p": 46, "the rest": 9}, "shares_within_0.3_eV_of_the_conduction_band_bottom_percent": {"Pt 5d": 54, "O 2p": 35, "the rest": 11}, "shares_of_the_highest_filled_state_percent": {"O 2p": 46, "Pt 5d": 43, "the rest": 11}, "shares_of_the_lowest_empty_state_percent": {"Pt 5d": 56, "O 2p": 32, "the rest": 12}}, "ground_state": {"method": "r²SCAN+rVV10", "program": "our DFT code", "energy_above_hull_meV_per_atom": 69, "magnetic_order": "none"}, "notes_on_the_results": {"notes": ["The remaining notes are on the crystal's structure and ground state.", "The crystal lies 69 meV per atom above another structure of this formula, a measured one (COD 1530633) in space group Pnnm."]}, "run_times": {"this_property": ["Our DFT code, r²SCAN+rVV10 single point with density of states (3 atoms, 486 k-points, 5,600-point k-mesh for the density of states): 9 s on 4 vCPUs (AMD EPYC)."]}}